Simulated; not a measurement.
{"formula": "Tl5Sr3Br12", "space_group": "P-62m", "property": "relaxed structure and formation energy", "method": {"name": "r²SCAN+rVV10", "program": "our DFT code"}, "notes": ["A learned potential took the relaxation's first steps, and DFT finished it. No distortion of lower symmetry was looked for, except any that an order of spins or orbitals brings, so the crystal may be unstable against one.", "The values with spin–orbit coupling rest on a further run, with no atom moved. All the others leave it out. In our tests on six compounds, our DFT code and VASP differed by 0.01 eV per atom on average in the coupling's effect on the formation energy.", "The hull is built from a list of measured and predicted phases of these elements, in the same method. Most of those were relaxed by a learned potential and then loosely by DFT, which in a few left the potential's cell as it was.", "Without spin–orbit coupling, which lowers free atoms of Tl, Pb, Bi and Po, the cohesive energy is too high.", "The states at the Fermi level are averaged over about 0.1 eV.", "A label such as Tl1 counts that element's sites, in the structure's order.", "Our list of phases has no other structure of this formula, so none was compared."], "caution": "Some of these results are doubtful; see the notes after them.", "values": {"formation_energy_eV_per_atom": -1.536, "energy_above_hull_meV_per_atom": 58, "cohesive_energy_eV_per_atom": 3.3, "band_gap_eV": 0.0, "states_at_fermi_level_per_eV_per_atom": 0.4, "unenhanced_sommerfeld_coefficient_mJ_per_K2_per_mol_of_atoms": 0.95, "density_g_per_cm3": 5.45, "volume_Å3_per_atom": 34.19, "magnetic_order": "none", "formation_energy_with_spin_orbit_eV_per_atom": -1.492, "band_gap_with_spin_orbit_eV": 0.0, "states_at_fermi_level_with_spin_orbit_per_eV_per_atom": 0.41, "dimensions_of_bonding": 3, "is_polar": false, "nearest_neighbours_Å": {"Sr–Br": 2.99, "Tl–Br": 3.15}, "neighbours": {"Tl1": "9 Br (6 at 3.35 and 3 at 3.83 Å)", "Tl2": "7 Br (1 at 3.15, 4 at 3.27 and 2 at 3.35 Å)", "Sr": "6 Br (2 at 2.99, 2 at 3.03 and 2 at 3.04 Å) [SrBr₆ octahedron, angles 83 to 98°]", "Br1": "2 Sr at 2.99 Å and 3 Tl (1 at 3.15 and 2 at 3.83 Å)", "Br2": "2 Sr at 3.04 Å (96° apart) and 2 Tl at 3.35 Å", "Br3": "1 Sr at 3.03 Å and 4 Tl (2 at 3.27 and 2 at 3.35 Å)"}, "lowest_mixture_of_other_formulas": [{"formula": "TlSr2Br5", "space_group": "P2_1/c", "share_of_atoms": 0.6, "formation_energy_eV_per_atom": -2.073, "structure_is_from": "the Materials Project"}, {"formula": "Tl2Br3", "space_group": "C2/c", "share_of_atoms": 0.25, "formation_energy_eV_per_atom": -0.826, "structure_is_from": "the Materials Project"}, {"formula": "TlBr", "space_group": "Pm-3m", "share_of_atoms": 0.15, "formation_energy_eV_per_atom": -0.954, "structure_is_from": "the Materials Project"}], "energy_above_that_mixture_meV_per_atom": 58}, "structure": {"cell": {"a": 13.209, "c": 4.526}, "sites": [["Tl", "2c", "1/3", "2/3", 0], ["Tl", "3f", 0.2915, 0, 0], ["Sr", "3g", 0.678, 0, 0.5], ["Br", "3f", 0.5303, 0, 0], ["Br", "3f", 0.8315, 0, 0], ["Br", "6k", 0.1906, 0.4552, 0.5]], "relaxed_in": "r²SCAN+rVV10", "before_relaxation": {"source": "a calculated one from the Alexandria database", "space_group": "P-62m", "cell": {"a": 13.54, "c": 4.641}, "sites": [["Tl", "2c", "1/3", "2/3", 0], ["Tl", "3f", 0.2928, 0, 0], ["Sr", "3g", 0.6762, 0, 0.5], ["Br", "3f", 0.5313, 0, 0], ["Br", "3f", 0.8259, 0, 0], ["Br", "6k", 0.1907, 0.4514, 0.5]]}}, "notes_on_the_results": {"notes": ["Through its 9 Br, Tl1 shares faces with 5 Tl, edges with 6 Sr, and corners with 9 Tl. Through its 7 Br, Tl2 shares faces with 2 Tl, edges with 2 Tl and 4 Sr, and corners with 6 Tl and 2 Sr. Through its 6 Br, Sr shares edges with 8 Tl and 2 Sr, and corners with 2 Tl.", "The formation energy is relative to hcp Tl, fcc Sr (ferromagnetic in r²SCAN+rVV10, unlike the real metal; the moments lower that metal by about 8 meV per Sr atom) and solid Br₂.", "No moments survive from a start with parallel spins.", "In our runs, under 1% of the halogen-rich crystals that began from a measured structure were metals without moments. So the real crystal may distort, split its valences or take moments, and have a gap, though HSE06 seldom opened one in such a metal's own structure."], "on_the_method": {"known_error": "On compounds with a large volume per atom in our tests, it missed measured formation enthalpies by 0.06 eV per atom and volumes by 1.7% on average. Its competing phases and elements may have used any of our builds. Put on one zero, their energies agreed within 0.13 meV per atom in nine of ten, but about one magnetic run in fifty ended in another state."}}, "run_times": {"relaxation_and_ground_state": ["The learned potential PET-MAD, first guess at the structure, which DFT may not use (20 atoms): 14 s on 4 vCPUs (Intel Xeon).", "Our DFT code, r²SCAN+rVV10 single point, 2 runs (20 atoms): 37 s (63 k-points, light settings) and 62 s (20 k-points, spin-polarised) on 4 vCPUs (Intel Xeon).", "Our DFT code, r²SCAN+rVV10 single point (20 atoms, 63 k-points, spin-polarised, light settings): 21 s on 16 vCPUs (Intel Xeon).", "Our DFT code, r²SCAN+rVV10 relaxation, 2 runs (20 atoms): 36 s (72 k-points, 6 steps) and 42 s (176 k-points, 4 steps) on 16 vCPUs (Intel Xeon).", "Our DFT code, r²SCAN+rVV10 single point with band energies (20 atoms, 81 k-points, bands at 64 k-points): 41 s on 16 vCPUs (Intel Xeon).", "Our DFT code, r²SCAN+rVV10 single point with density of states (20 atoms, 63 k-points, 504-point k-mesh for the density of states): 64 s on 16 vCPUs (Intel Xeon).", "Our DFT code, r²SCAN+rVV10+SOC single point with density of states (20 atoms, 63 k-points, 504-point k-mesh for the density of states): 54 s on 16 vCPUs (AMD EPYC).", "Together these used 76 vCPU-minutes."]}}